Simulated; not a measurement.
{"formula": "Bi2Si3O9", "space_group": "P6_3/m", "property": "Bader charges", "method": {"name": "r²SCAN, with Bader's analysis of the density", "program": "our DFT code", "known_error": "In our tests on over 100 crystals, our DFT code's and VASP's mean charges of an element differed by 0.01 e in the median, and by about 0.3 e at most, in perchlorates, where our DFT code's match a calculation with all the electrons."}, "notes": ["Sites are numbered by element in the order of the structure's list, and are given only where an element's atoms differ by 0.05 e or more.", "A Bader charge is not an oxidation state: in a salt it's usually smaller, and in an alloy it also counts how the atoms share the space.", "Our own script averages the atoms' charges, and gives any maximum of the density on a bond between two like atoms of a non-metal or metalloid to those atoms.", "The values leave out spin–orbit coupling.", "The remaining notes are on the crystal's structure and ground state.", "With spin–orbit coupling a gap in r²SCAN is usually too narrow, so it needn't be nearer the real one than the gap without."], "values": {"mean_charges_e": {"Bi": 2.08, "Si": 3.33, "O": -1.57}, "charges_of_unlike_sites_e": {"O1": -1.69, "O2": -1.51}, "mean_basin_volumes_Å3": {"Bi": 19.1, "Si": 2.8, "O": 16.0}}, "structure": {"cell": {"a": 6.844, "c": 9.509}, "sites": [["Bi", "4f", "1/3", "2/3", 0.0253], ["Si", "6h", 0.2793, 0.0653, 0.25], ["O", "6h", 0.0565, 0.8102, 0.25], ["O", "12i", 0.0787, 0.6632, 0.6086]], "relaxed_in": "r²SCAN", "starting_structure": "a calculated one from the Materials Project"}, "ground_state": {"method": "r²SCAN", "program": "our DFT code", "energy_above_hull_meV_per_atom": 3, "magnetic_order": "none"}, "notes_on_the_results": {"notes": ["The remaining notes are on the crystal's structure and ground state.", "Without spin–orbit coupling, a wide gap in r²SCAN of an oxide of Bi is typically within about 10% of the measured edge of absorption."]}, "run_times": {"this_property": ["Our DFT code, r²SCAN single point with Bader charges (28 atoms, 144 k-points): 16 s on 16 vCPUs (AMD EPYC)."]}}